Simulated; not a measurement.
{"formula": "MgHf4In5", "space_group": "P4/mmm", "property": "orbital make-up of the electronic states", "method": {"name": "r²SCAN, with Löwdin's projections of the states", "program": "our DFT code", "known_error": "In our tests on 61 crystals, our DFT code and VASP agreed within 0.05 eV on a centre and 1 point on a share nine times in ten, but another choice of orbitals often changes a share by 10 to 60% of itself, and typically moves a centre by 0.1 eV, or by 0.3 for an early metal's d and 0.7 for a metal's p."}, "notes": ["Our DFT code projects the states on free atoms' orbitals, made orthogonal by Löwdin's method, and our own script averages over energy, so counts and shares are approximate.", "A shell's centre is the mean energy of the middle 80% of its filled states, over all its element's atoms, and its marks are the means around their 10% and 90% points. Its count includes its share of the bonds, so a formally empty shell has one too.", "Energies are from the Fermi level, and states are counted down to −17 eV. A shell may have gaps between its marks, so its centre is a mean and needn't be a level. Weight in a distant band can pull a mark far out, and the centre too.", "Densities of states are of both spins, and are converged to about 5%, except beside narrow peaks and in dips. Those at the Fermi level are averaged over about 0.1 eV, so beside a steep edge they take in its tail.", "The rest of the states lies in shells that aren't named, such as most elements' outer s, or in no orbital, as between the atoms. Most metals' empty p shells aren't projected on, so their neighbours' counts and shares take in part of that weight.", "These states are calculated without spin–orbit coupling, which would split Hf 5d and In 5p."], "structure": {"cell": {"a": 3.108, "c": 22.295}, "sites": [["Mg", "1a", 0, 0, 0], ["Hf", "2g", 0, 0, 0.2022], ["Hf", "2g", 0, 0, 0.3994], ["In", "1d", 0.5, 0.5, 0.5], ["In", "2h", 0.5, 0.5, 0.1017], ["In", "2h", 0.5, 0.5, 0.3011]], "relaxed_in": "r²SCAN", "starting_structure": "a calculated one from the Alexandria database"}, "values": {"filled_shells": {"Hf 5d": {"electrons_per_atom": 3.1, "centre_eV": -1.8, "lower_mark_eV": -5.3, "upper_mark_eV": -0.3}, "In 5s": {"electrons_per_atom": 1.1, "centre_eV": -6.2, "lower_mark_eV": -8.8, "upper_mark_eV": -2.4}, "In 5p": {"electrons_per_atom": 2.4, "centre_eV": -3.15, "lower_mark_eV": -7.1, "upper_mark_eV": -0.8}}, "states_at_the_fermi_level_per_eV_per_atom": 0.46, "mean_states_per_eV_per_atom_in_ranges_from_the_fermi_level": {"−1.5 to 0 eV": 0.63, "−0.3 to 0 eV": 0.59, "0 to 0.3 eV": 0.41, "0 to 1.5 eV": 0.49}, "shares_at_the_fermi_level_percent": {"Hf 5d": 67, "In 5p": 22, "In 5s": 3, "the rest": 8}, "states_at_the_fermi_level_per_eV_per_atom_of_its_element": {"Hf 5d": 0.78, "In 5s": 0.031, "In 5p": 0.2}}, "ground_state": {"method": "r²SCAN", "program": "our DFT code", "energy_above_hull_meV_per_atom": 35, "magnetic_order": "none"}, "notes_on_the_results": {"notes": ["Within 1.5 eV of the Fermi level the density of states, per eV and atom and averaged over about 0.1 eV, is highest (0.84) at −0.80 eV. It stays above half of that from −1.33 to +0.08 eV. Within 1.5 eV of the Fermi level it is lowest (0.40) at −1.40 eV."]}, "run_times": {"this_property": ["Our DFT code, r²SCAN single point with density of states (10 atoms, 363 k-points, 1,323-point k-mesh for the density of states): 19 s on 16 vCPUs (AMD EPYC)."]}}